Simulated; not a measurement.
{"formula": "TaNi2", "space_group": "I4/mmm", "property": "electric field gradients and quadrupole couplings", "method": {"name": "r²SCAN", "program": "our DFT code", "known_error": "In our tests on 74 crystals, 83 quadrupole couplings of various elements lay typically 10% from the measured ones, and within 25% four times in five, though small ones can be far off."}, "notes": ["The gradients are for atoms at rest. Vzz is the tensor's principal value of largest size. A coupling is the size of eQVzz/h, for the isotope's tabulated quadrupole moment Q (Stone, IAEA, INDC(NDS)-0833, 2021).", "Spin–orbit coupling is left out, which can move the gradients at and beside Ta. In our tests it moved some heavy elements' by next to nothing, and Bi's in Bi₂Se₃ by over half.", "The gradient at Ni is less sure than the known error says. In our repeats of gradients over 0.3 × 10²¹ V/m² that passed our other checks, our DFT code's and VASP's sizes differed by over a quarter at 17 of 48 sites of Ni and 12 of 44 of Ir, against 4% of all others."], "caution": "Some of these results are doubtful; see the notes after them.", "values": {"sites": {"Ta": {"Vzz_1e21_V_per_m2": 3.95, "asymmetry": 0.0, "isotope": "181Ta", "quadrupole_coupling_size_MHz": 303, "highest_NQR_line_MHz": 64.8}, "Ni": {"Vzz_1e21_V_per_m2": -2.3, "asymmetry": 0.0, "Vzz_axis": "along c (along its bonds to Ni and Ta)", "isotope": "61Ni", "quadrupole_coupling_size_MHz": 9.02, "highest_NQR_line_MHz": 4.51}}}, "structure": {"cell": {"a": 3.145, "c": 7.826}, "sites": [["Ta", "2a", 0, 0, 0], ["Ni", "4e", 0, 0, 0.3336]], "relaxed_in": "r²SCAN", "starting_structure": "a measured one from the Crystallography Open Database"}, "ground_state": {"method": "r²SCAN", "program": "our DFT code", "energy_above_hull_meV_per_atom": 4, "magnetic_order": "none"}, "notes_on_the_results": {"notes": ["By Löwdin's projections, Ni's d orbitals hold 8.81 electrons, and dxy + dx²−y² − (dxz + dyz)/2 − dz² is +0.03, with z along the axis of Vzz. These counts move charge from anions to cations, so they compare only between sites with like neighbours, and to about 0.03 electron. A positive imbalance makes Vzz more positive, but uneven p orbitals, which aren't counted, often outweigh it.", "At Ta, a coarser mesh of k-points may change the gradient by up to a quarter, or by 0.04 × 10²¹ V/m² where it is small."]}, "run_times": {"this_property": ["Our DFT code, r²SCAN single point with electric field gradients (3 atoms, 25,725 k-points): 16 s on 16 vCPUs (AMD EPYC).", "Our DFT code, r²SCAN single point with electric field gradients (3 atoms, 10,800 k-points): 10 s on 4 vCPUs (AMD EPYC).", "Our DFT code, r²SCAN single point (3 atoms, 5,400 k-points): 19 s on 4 vCPUs (Intel Xeon).", "Together these used 6.2 vCPU-minutes."]}}